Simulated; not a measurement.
{"formula": "Cs4Rb3AgF8", "space_group": "C2/m", "property": "band gap", "method": {"name": "HSE06, without phonons or spin–orbit coupling, but for the values that name the coupling", "program": "dft"}, "notes": ["Whether the gap is direct is left open, since the calculated cell is nearly 4 copies of a smaller one, whose bands it folds together."], "values": {"band_gap_eV": 5.12, "gap_type": null, "least_direct_gap_eV": null, "band_gap_with_spin_orbit_eV": 5.07}, "structure": {"cell": {"a": 14.088, "b": 8.043, "c": 8.063, "beta": 124.55}, "sites": [["Cs", "2a", 0, 0, 0], ["Cs", "2b", 0, 0.5, 0], ["Cs", "4f", 0.25, 0.25, 0.5], ["Rb", "2c", 0, 0, 0.5], ["Rb", "4e", 0.25, 0.25, 0], ["Ag", "2d", 0, 0.5, 0.5], ["F", "4i", 0.2471, 0, 0.2349], ["F", "4i", 0.2436, 0, 0.7561], ["F", "8j", 0.0056, 0.2714, 0.7231]], "relaxed_in": "r²SCAN", "starting_structure": "a calculated one from the Alexandria database"}, "ground_state": {"method": "r²SCAN", "program": "dft", "energy_above_hull_meV_per_atom": 48, "band_gap_eV": 3.7, "magnetic_order": "none"}, "notes_on_the_results": {"notes": ["The gap with spin–orbit coupling is HSE06's, less the 0.05 eV that the coupling takes from the gap in r²SCAN on this structure."], "on_the_method": {"known_error": "In our tests on ten ionic halides to which it gave 4 to 6 eV, HSE06 was 1.1 to 2.6 eV narrower than the measured band gap."}}, "run_times": {"this_property": ["HSE06 single point with band energies (16 atoms, 16 k-points, bands at 4 k-points): 13 s on 16 vCPUs (Intel Xeon).", "r²SCAN+SOC single point with band energies (16 atoms, 3×3×3 k-mesh, with a search for the band edges over many further k-points): 31 s on 16 vCPUs (Intel Xeon).", "Together these used 12 vCPU-minutes.", "Of these, the runs added for a study of the band edges with spin–orbit coupling (methods run: r²SCAN+SOC) used 8.3 vCPU-minutes.", "A calculation may also rest on runs that weren't added for it."]}}